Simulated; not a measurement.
{"formula": "Ga2GeO5", "space_group": "Cmcm", "property": "band gap under pressure", "method": {"name": "r²SCAN, from cells of slightly less and more volume with the shape and atoms relaxed, at 0 K", "program": "dft", "known_error": "In our tests of r²SCAN on nine mostly stiff crystals without moments, the gap's dE/d ln V was on average 1.0 eV from the measured one and its dE/dP 7 meV per GPa, though a soft crystal's error per GPa can be many times that."}, "notes": ["The remaining notes are on the crystal's structure and ground state.", "The gap in r²SCAN is typically 20 to 30% too narrow, by our tests."], "structure": {"cell": {"a": 3.65, "b": 9.767, "c": 9.594}, "sites": [["Ga", "8f", 0, 0.133, 0.0678], ["Ge", "4c", 0, 0.8149, 0.25], ["O", "4c", 0, 0.2566, 0.25], ["O", "8f", 0, 0.0549, 0.6157], ["O", "8f", 0, 0.3112, 0.589]], "relaxed_in": "r²SCAN", "starting_structure": "a calculated one from the Alexandria database"}, "values": {"gap_slope_with_pressure_meV_per_GPa": 52.5, "gap_slope_with_log_volume_eV": -10.9, "least_direct_gap_slope_with_log_volume_eV": -11.5, "hydrostatic_bulk_modulus_GPa": 208}, "ground_state": {"method": "r²SCAN", "program": "dft", "energy_above_hull_meV_per_atom": 56, "band_gap_eV": 3.45, "magnetic_order": "none"}, "notes_on_the_results": {"notes": ["With 2% less and more volume (steps of 0.02 in ln V), and the shape and atoms relaxed, the pressure changes by +4.33 and −3.97 GPa, which is a bulk modulus of 208 GPa. Each 1% of volume changes a by 0.25%, b by 0.40% and c by 0.36%.", "The r²SCAN gap changes by +218 meV when squeezed and by −218 meV when stretched, so dE/d ln V is −10.91 eV and dE/dP is 52.5 meV per GPa.", "The least direct gap changes by +231 meV when squeezed and by −231 meV when stretched, so its dE/d ln V is −11.55 eV and its dE/dP is 55.6 meV per GPa."]}, "run_times": {"this_property": ["r²SCAN relaxation in a fixed cell, 6 runs (16 atoms, 240 k-points): from 10 s (2 steps) to 27 s (5 steps) on 16 vCPUs (AMD EPYC), summing to 91 s.", "r²SCAN single point with band energies, 3 runs (16 atoms, bands at 46 k-points): from 12 s (80 k-points) to 12 s (48 k-points) on 4 vCPUs (AMD EPYC), summing to 36 s.", "Together these used 27 vCPU-minutes."]}}